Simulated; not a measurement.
{"formula": "BaAl4Se7", "space_group": "Pc", "property": "refractive index and optical absorption", "method": {"name": "r²SCAN+rVV10 by independent particles, moved to HSE06's gap, without excitons, local fields, phonons or spin–orbit coupling", "program": "dft", "known_error": "In our tests on 54 crystals with direct gaps over 1.2 eV, it missed the refractive index measured below the gap by 3% on average, while Abbe numbers were about a quarter too high, and absorption near the edge was often only half the measured."}, "notes": ["The onsets share the error of HSE06's gap. In our tests on 150 semiconductors to which it gave 1 to 4 eV, HSE06 missed the measured gap by 0.3 eV on average, and was up to about 1 eV too narrow in ionic ones.", "Coordinates of k are in the reciprocal axes of the conventional cell.", "The remaining notes are on the crystal's structure and ground state.", "The gap in r²SCAN+rVV10 is typically 20 to 30% too narrow, by our tests."], "values": {"refractive_index_at_long_wavelengths": 2.34, "electronic_permittivity": 5.47, "refractive_index_at_589_nm": 2.45, "refractive_index_at_589_nm_by_polarisation": {"along b": 2.43, "perpendicular to the ab plane": 2.45, "along a": 2.47}, "birefringence_at_long_wavelengths": 0.033, "birefringence_at_589_nm": 0.037, "abbe_number": 17, "onset_of_direct_absorption_at_1_per_μm_eV": 3.74, "onset_above_band_gap_eV": 0.4, "onset_of_direct_absorption_at_10_per_μm_eV": 4.19, "direct_absorption_at_589_nm_per_μm": 0, "efficiency_of_an_ideal_solar_cell_0.5_μm_thick_by_direct_absorption_percent": 0.6}, "structure": {"cell": {"a": 7.652, "b": 6.523, "c": 14.704, "beta": 121.17}, "sites": [["Ba", "2a", 0, 0.1444, 0], ["Al", "2a", 0.0739, 0.3452, 0.3184], ["Al", "2a", 0.3296, 0.1345, 0.8209], ["Al", "2a", 0.559, 0.338, 0.3051], ["Al", "2a", 0.5652, 0.4882, 0.0445], ["Se", "2a", 0.0025, -0.0003, 0.2673], ["Se", "2a", 0.2393, 0.394, 0.5025], ["Se", "2a", 0.2402, 0.4791, 0.739], ["Se", "2a", 0.4703, 0.0125, 0.2253], ["Se", "2a", 0.5596, 0.1358, 0.0061], ["Se", "2a", 0.7481, 0.4745, 0.7401], ["Se", "2a", 0.7788, 0.3522, 0.4913]], "relaxed_in": "r²SCAN+rVV10", "starting_structure": "a measured one from the Crystallography Open Database"}, "ground_state": {"method": "r²SCAN+rVV10", "program": "dft", "energy_above_hull_meV_per_atom": 14, "magnetic_order": "none"}, "notes_on_the_results": {"notes": ["Every transition is moved up by 0.45 eV, which makes the least direct gap 3.33 eV, as in HSE06. That is also its band gap.", "The transition across r²SCAN+rVV10's least direct gap, at the zone-boundary point k = (0, 0.5, 0), is weak: its Kane energy 2|p|²/m is 0.03 eV, as a mean over polarisations. The first transition at that point whose mean Kane energy is 1 eV or more lies 0.66 eV higher.", "Direct absorption that is under 1 per μm, but can still matter in a thick piece, begins at the least direct gap of 3.33 eV.", "Some polarisation reaches 1 per μm at 3.66 eV, and at 3.82 eV all of them do, a spread of 0.16 eV. The first polarisation lies at 6° from a and the last nearly perpendicular to the ab plane, 82° apart.", "Up to 10 eV, the mean ε₂, smoothed, has a peak of 11 at 5.9 eV."]}, "run_times": {"this_property": ["HSE06 single point with band energies (24 atoms, 18 k-points, bands at 2 k-points): 67 s on 32 vCPUs (AMD EPYC).", "r²SCAN+rVV10 single point with independent-particle optics, 2 runs (24 atoms, 36 k-points): 36 s (1 k-point for the optics, 59 empty bands) and 6.8 min (123 empty bands) on 16 vCPUs (AMD EPYC).", "Together these used 2.6 vCPU-hours."]}}